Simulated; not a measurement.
{"formula": "MnF2", "space_group": "P4_2/mnm", "property": "the paramagnet's gap, local moments and mass enhancement, from its d electrons' repulsion", "method": {"name": "DFT+DMFT, starting from the crystal as relaxed in r²SCAN+U (U = 1.7 eV on Mn)", "program": "w2dynamics 1.1.5; Quantum ESPRESSO 7.5; TRIQS 4.0.2", "settings": {"double_counting": "following", "bands": "pbesol", "kelvin": 600, "anion_u": true}, "run_in": "PBEsol+DMFT at 600 K", "by_quantity": ["band gap: PBEsol+DMFT at 600 K, paramagnetic"], "in_general": "Dynamical mean-field theory solves open d shells' density–density repulsion by quantum Monte Carlo, without magnetic order, spin–orbit coupling or correlations between atoms. It starts from DFT, with a fixed U lowering anions' p levels. U is from linear response (±0.5 eV), and J 70% of the atom's. Gaps are mostly within 1 eV of measurement (Fe₂O₃'s is nearly doubled), γ within about threefold. Some Mott insulators stay metallic. This calculation starts from PBEsol's bands. In our tests its gaps on r²SCAN's and PBEsol's bands differed by up to about 0.8 eV, either way. On r²SCAN's its γ was lower in 9 of 10 metals, typically by 15%, and so further below measurement in 8. On r²SCAN's bands over a third of the high-spin oxides of Mn, Fe and Co didn't settle, and so got no values. On PBEsol's, the fluoride MnF₂'s gap is 2 to 4 eV too narrow. Quantum ESPRESSO gives the bands and U. TRIQS gives the orbitals and lattice sums, and w2dynamics the Monte Carlo, which TRIQS repeats. Our own scripts run the loop, fit the self-energy, and derive gaps, masses and γ.", "caveats": ["A broad band may give none, though it holds many states. The gap is found from a self-energy that is continued from imaginary frequencies, so gaps that differ by under about 0.4 eV may differ only by noise.", "Hund's coupling, the double counting and the use of a U on anions were chosen here to suit measured gaps, masses and heat capacities, perhaps including this crystal's."]}, "notes": ["DFT+DMFT of the paramagnet at 600 K, by w2dynamics and TRIQS on Quantum ESPRESSO's PBEsol bands without spin. The p levels are lowered by a fixed U, from linear response in other compounds: 12 eV on F. The d shells have U from linear response and J at 70% of the free atom's: 6.9 and 0.76 eV for Mn."], "caution": "Some of these results are doubtful; see the notes after them.", "structure": {"cell": {"a": 4.887, "c": 3.319}, "sites": [["Mn", "2a", 0, 0, 0], ["F", "4f", 0.3051, 0.3051, 0]], "relaxed_in": "r²SCAN+U (U = 1.7 eV on Mn)", "starting_structure": "a measured one from the Crystallography Open Database"}, "values": {"paramagnet's_state_by_DMFT_(insulator_semimetal_bad_metal_damped_metal_or_Fermi_liquid)": "insulator", "paramagnet's_gap_by_DMFT_in_eV": 5.7, "magnetic_ions'_share_of_the_states_at_the_poorer_edge_of_the_gap_by_DMFT_taken_as_0_if_there_is_no_gap_or_a_wide_band_sets_it_in_%": 0, "mass_enhancement_by_DMFT": null, "electronic_heat_capacity_coefficient_γ_by_DMFT_per_formula_unit_in_mJ/(mol_K²)": null, "paramagnet's_largest_lasting_local_moment_along_one_axis_by_DMFT_in_μB": 4.9, "largest_instantaneous_local_moment_along_one_axis_by_DMFT_in_μB": 4.93}, "notes_on_the_results": {"notes": ["The paramagnet is an insulator, with a gap of 5.7 eV, where the bands have none. A wide band with few states sets that gap. The main bodies of states begin 7.5 eV apart, and are 83% Mn d on the filled side and 59% Mn d on the empty one. Most estimates of the gap, from different parts of the samples, lie between 5.4 and 6.0 eV.", "Mn's d shell holds 5.07 electrons with its share of the bonds (5.25 in the bands), and that number fluctuates by ±0.27. Electrons in each orbital, lowest level first (x lies along a, and z at right angles to a and b): t₂g 1.01; t₂g 1.01; t₂g (dx²−y²) 1.01; eg 1.02; eg 1.03.", "Mn's moment is 4.93 μB at any instant, as a root mean square along one axis, and 4.92 μB of that lasts rather than being screened. Its d states peak at about −4.1 and +4.9 eV from the middle of the gap. Peaks that lie over 1 eV away are rough, and may merge. A broad band may give none, though it holds many states. The gap is found from a self-energy that is continued from imaginary frequencies, so gaps that differ by under about 0.4 eV may differ only by noise. A fluoride's gap can be far too narrow here: on PBEsol's bands with the anions' U, MnF₂'s is about 6 eV, where experiments give 8 to 10 (as quoted by Acharya et al., arXiv:2204.11081)."], "on_the_method": {"caveats": ["A fluoride's gap can be far too narrow here: on PBEsol's bands with the anions' U, MnF₂'s is about 6 eV, where experiments give 8 to 10 (as quoted by Acharya et al., arXiv:2204.11081)."]}}, "run_times": {"this_calculation": ["Quantum ESPRESSO, DFPT@PBEsol linear-response Hubbard U with its ground state (6 atoms, 1 perturbed atom, coarse k- and q-meshes): 2.1 min on 16 vCPUs (AMD EPYC)."]}}